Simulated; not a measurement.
{"formula": "Mg6SeS5", "space_group": "C2/m", "property": "point defect", "of": {"defect": "S vacancy", "site": ["S", "4g", 0, 0.3336, 0]}, "method": {"name": "r²SCAN supercell at one k-point, searched from several starting structures in PBEsol, corrected for its size, and set against HSE06's band edges", "program": "VASP 6.6.1, with our DFT code for the band edges and the permittivity, and pydefect 0.10.1 for the correction", "known_error": "Seven anion vacancies' levels were 0.6 eV from measured ones on average; formation energies were 0.5 eV off for Schottky and Frenkel pairs, nearly all in halides, and a like calculation of neutral oxygen vacancies was 0.8 eV off."}, "notes": ["Aligned by the mean electrostatic potential, HSE06's valence-band top lies 0.41 eV below r²SCAN's, and its conduction-band bottom 0.07 eV below r²SCAN's, whose gap is 3.20 eV with the supercell's settings. Unless it is said below, a deep level stays put while those edges move, so its depth changes by that edge's shift.", "The remaining notes are on the crystal's structure and ground state.", "The gap in r²SCAN is typically 20 to 30% too narrow, by our tests."], "caution": "Some of these results are doubtful; see the notes after them.", "structure": {"cell": {"a": 6.43, "b": 11.138, "c": 6.428, "beta": 109.47}, "sites": [["Mg", "4i", 0.2568, 0, 0.7463], ["Mg", "8j", 0.245, 0.3293, 0.7475], ["Se", "2a", 0, 0, 0], ["S", "2d", 0, 0.5, 0.5], ["S", "4g", 0, 0.3336, 0], ["S", "4h", 0, 0.1667, 0.5]], "relaxed_in": "r²SCAN", "starting_structure": "a calculated one from the Alexandria database"}, "values": {"host_band_gap_eV": 3.54, "stable_charges": [2, 1, 0], "further_charges_may_be_stable": true, "transition_levels": [{"charges": "+2/+1", "above_valence_band_eV": 2.29, "below_conduction_band_eV": 1.25}, {"charges": "+1/0", "above_valence_band_eV": 2.63, "below_conduction_band_eV": 0.9}], "formation_energy_with_fermi_level_at_valence_band_top_eV": {"+2": -3.36, "+1": -1.07, "0": 1.57}, "formation_energy_with_fermi_level_in_mid_gap_eV": 0.18, "growth_for_these_energies": {"favours_the_defect": "most", "chemical_potentials_from_elements_at_0_K_eV": {"S": -3.35}, "in_equilibrium_with": ["the phases into which the crystal would decompose, in its place", "elemental Mg", "solid MgSe from the Materials Project"]}, "opposite_growth": {"chemical_potentials_from_elements_at_0_K_eV": {"S": -0.44}, "in_equilibrium_with": ["the phases into which the crystal would decompose, in its place", "solid MgS from the Materials Project", "solid MgSe₂ from the Materials Project"], "adds_to_formation_energy_eV": 2.91}, "unpaired_electrons": {"+2": 0, "+1": 1, "0": 0}, "capture_of_a_carrier": {"charge_before": 1, "captures": "hole", "zero_phonon_line_eV": 2.29, "relaxation_energy_eV": 0.85, "mean_phonon_energy_meV": 33, "huang_rhys_factor": 25.4, "classical_barrier_to_nonradiative_capture_eV": 0.61, "emission_peak_if_radiative_eV": 1.44, "emission_width_at_300_K_eV": 0.53}}, "ground_state": {"method": "r²SCAN", "program": "our DFT code", "energy_above_hull_meV_per_atom": 9, "magnetic_order": "none"}, "notes_on_the_results": {"notes": ["Charges from +2 to 0 were calculated, in a supercell of 48 atoms whose images lie 9.8 Å apart. There, at one mean-value k-point, away from Γ, VASP relaxed nine defect structures with PBEsol, and then, with r²SCAN, the best at each charge that the defect held. A relaxation stops, often at its first step in the second functional, once it is predicted to gain under 4 meV more in the first or 8 meV in the second, and that gain is counted. One that runs out of steps may have up to 50 meV left. The size correction (after Kumagai and Oba) uses a static permittivity of 15.3. Of three sites it is on the one that is lowest at a charge of +2, by 0.14 and 0.17 eV in PBEsol. Its other charges were started only there, and on another site its levels may differ.", "At a charge of +2, its 6 nearest Mg (at first 2.61 Å away) move about 0.3 Å outwards. At a charge of +1, with one unpaired electron, its 6 nearest Mg (at first 2.61 Å away) move about 0.1 Å outwards. At a charge of 0, its 6 nearest Mg (at first 2.61 Å away) move about 0.1 Å inwards.", "These energies put the crystal 9 meV per atom above its competing phases of other formulas, which is within the functional's error, so it is taken as level with them, which narrows the chemical potentials' range or fixes them.", "At a charge of +1 the defect can capture a hole from the valence-band top, which frees 2.29 eV. The atoms then move, by 2.4 amu^½ Å in mass-weighted distance, and give 0.85 eV to phonons, so the emission peaks at 1.44 eV. Of that relaxation, 0.32 eV is the correction for the cell's size, mostly for the ions' polarisation beyond it. The motion and its forces are only those within the cell. By the forces that set off that motion, the phonons' mean energy is 33 meV, and so the Huang–Rhys factor is 25. That makes the band 0.40 eV wide at half its height in the cold, and 0.53 eV at 300 K. The two states' parabolas cross 0.61 eV up, which is the classical barrier to capture without light. Any error in HSE06's gap passes into these energies. Stiff modes rule the phonons' mean energy, so the Huang–Rhys factor is a lower bound. In our tests in GaN, this method's emission peaks were 0.15 to 0.9 eV too low.", "No run was made at a negative charge, since the search stops where PBEsol shows no level of the defect's own for more electrons, so such a state isn't ruled out.", "With the Fermi level less than 1.68 eV above the valence-band top its energy is below zero, so it would form until it had pushed the Fermi level back.", "HSE06 often makes so wide a gap too narrow, by a few tenths of an eV or, in the widest, by over 2 eV, so levels may lie further from one edge or both than is given, and one just inside the true gap may be missed. The edges' error also passes into the formation energies of charged states, and of those with a shallow or localised carrier."]}, "run_times": {"this_property": ["Our DFT code, r²SCAN single point (12 atoms, 36 k-points): 8 s on 4 vCPUs (AMD EPYC).", "Our DFT code, HSE06 single point with band energies (12 atoms, 3×3×3 k-mesh, bands at 3 k-points): 40 s on 16 vCPUs (AMD EPYC).", "Our DFT code, r²SCAN single point with band energies (12 atoms, 100 k-points, bands at 4 k-points): 9 s on 4 vCPUs (AMD EPYC).", "Our DFT code, r²SCAN DFPT Γ-point phonons, permittivity and Born charges with their ground state (12 atoms, 36 k-points, further k-points of its own for the field's response): 37 s on 16 vCPUs (AMD EPYC).", "pydefect, finite-size charge corrections, 10 runs: 2 to 3 s each on 4 vCPUs, summing to 21 s.", "Its runs, timed or not, include those on the perfect crystal, and any on an element, but not those behind its hull of competing phases."]}}